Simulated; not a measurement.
{"formula": "BaAgAuF6", "space_group": "C2", "property": "second-order optical susceptibility", "method": {"name": "r²SCAN perturbation theory to third order, for the electrons at low frequency with the ions held", "program": "The DFT code, with our own scripts for the figures over directions", "known_error": "In our tests on CdTe, ZnGeP₂, GaAs and ZnO, whose gaps in r²SCAN are under 1.5 eV, the largest entries were 1.2, 1.2, 1.35 and 3.2 times those measured with infrared light (ZnO's by Zu et al., arXiv:2304.14532), and a smaller entry was far rougher."}, "notes": ["The response has local fields but no excitons, and keeps r²SCAN's own gap, which is about 0.7 eV on its k-mesh, though a mesh can miss the band edges.", "d is half of χ⁽²⁾, in Voigt's notation with x along a, y along b and z normal to both. Symmetry, and Kleinman's at low frequency, gives the entries that aren't listed, and all change sign in the inverted crystal.", "A powder's d is Kurtz and Perry's root mean square over orientations, which ignores phase matching. The largest d is a size, without its sign.", "The values leave out spin–orbit coupling.", "The remaining notes are on the crystal's structure and ground state.", "r²SCAN puts Cu's and Ag's filled d levels too high, so such a compound's gap is typically 1 to 2 eV too narrow, and can close."], "structure": {"cell": {"a": 8.049, "b": 5.783, "c": 7.74, "beta": 120.33}, "sites": [["Ag", "2a", 0, 0, 0], ["Ba", "2b", 0, 0.7014, 0.5], ["Au", "2a", 0, 0.5026, 0], ["F", "4c", 0.134, 0.9891, 0.3207], ["F", "4c", 0.1599, 0.5063, 0.8777], ["F", "4c", 0.2217, 0.5043, 0.2668]], "relaxed_in": "r²SCAN", "starting_structure": "a calculated one from the Alexandria database"}, "values": {"powder_d_pm_per_V": 4.77, "largest_d_with_pump_and_harmonic_polarised_alike_pm_per_V": 7.72, "light_polarised_for_that_d": "at θ = 87° from z and φ = 32° from x", "d_pm_per_V": {"d16": -7.31, "d22": 4.54, "d23": 1.6, "d14": -0.48}, "refractive_indices_for_light_polarised": {"along b": 1.689, "at θ = 3° from z and φ = 0° from x": 1.826, "at θ = 87° from z and φ = 180° from x": 2.48}, "miller_ratio_pm_per_V": 0.158}, "ground_state": {"method": "r²SCAN", "program": "dft", "energy_above_hull_meV_per_atom": 73, "magnetic_order": "none"}, "notes_on_the_results": {"notes": ["Miller's ratio is the powder's d over the cube of the mean linear susceptibility. The run bounds its own numerical error at 0.06 pm/V in an entry of d.", "The remaining notes are on the crystal's structure and ground state.", "The crystal's relaxation began in space group P1 with 9 atoms in the primitive cell, and ended within 0.03 Å of the higher symmetry of space group C2."]}, "run_times": {"this_property": ["r²SCAN DFPT Raman tensors and χ⁽²⁾ with their ground state (9 atoms, 100 k-points, further k-points of its own for the field's response): 3.1 min on 16 vCPUs (AMD EPYC)."]}}